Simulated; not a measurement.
{"formula": "Rb2UBr6", "space_group": "Fm-3m", "property": "magnetic ordering temperature, exchange couplings and magnons", "method": {"name": "r²SCAN+U (U = 1 eV on uranium) fit to collinear orders' energies, with a classical Monte Carlo", "program": "The DFT code and UppASD 6.0.2", "known_error": "Our tests had too few crystals with such spins to give its error."}, "notes": ["These values belong to the calculated collinear order, which may well not be the real one, and another order would have others.", "The couplings are from the energies of collinear orders, with the relaxed crystal held. 8 runs were made, in cells of up to 36 atoms. The k-meshes have 9 to 18 points. The order's distortion, which is averaged out of the structure, is left out of these runs too. It lowers the calculated order, so the model can understate that order's stability and its ordering temperature.", "The Curie–Weiss temperature is much rougher than an ordering temperature, and can have the wrong sign where couplings compete.", "With the same couplings, quantum spins S would have mean-field and Curie–Weiss temperatures (S + 1)/S times as large as these classical ones.", "With a U the couplings and magnons may still be too strong. Classical spins order too low, which can hide that in the temperature.", "The remaining notes are on the crystal's structure and ground state.", "A real form can lie above another if it is made at high pressure or temperature. DFT can also misrank two forms, as r²SCAN puts rutile above anatase, and hcp Co above bcc.", "The ground state's moments on uranium are the spins alone, without the orbital moments that spin–orbit coupling brings. The real moments on uranium, and their order, may be quite different, or they may vanish.", "In our tests on UO₂, CeO₂ and CeF₃, the gap in r²SCAN+U was about 1 to 3 eV too narrow (against the measured gaps in Chen and Kaltsoyannis, J. Phys. Chem. C 126, 11426, 2022; Lukens et al., Chemical Science, 2023; and Itoh et al., Journal of Luminescence, 2009).", "With spin–orbit coupling a gap in r²SCAN+U is usually too narrow, so it needn't be nearer the real one than the gap without.", "r²SCAN+U can choose the wrong magnetic order, or give one to a crystal that really has none.", "With a U, an order of the f orbitals can distort a crystal far more than it really does."], "caution": "Some of these results are doubtful; see the notes after them.", "structure": {"cell": {"a": 11.044}, "sites": [["Rb", "8c", 0.25, 0.25, 0.25], ["U", "4a", 0, 0, 0], ["Br", "24e", 0.2517, 0, 0]], "relaxed_in": "r²SCAN+U (U = 1 eV on uranium)", "starting_structure": "a calculated one from the Materials Project"}, "values": {"curie_temperature_K": null}, "ground_state": {"method": "r²SCAN+U", "program": "dft", "energy_above_hull_meV_per_atom": 11, "magnetic_order": "ferromagnetic", "kind_of_order_is_decided_in_this_method": false}, "notes_on_the_results": {"notes": ["The fit is too poor for any of the figures below to be given as a value. Such a misfit comes from couplings of more than two spins, from orbitals that are filled differently in different orders, or from longer couplings than could be fitted.", "They are fitted to E = −Σ J e·e over pairs of unit vectors, so a positive J favours parallel spins. There is 1 coupling, out to 7.8 Å, which takes in those of longer bonds. The fit misses the energies by 0.02 meV per spin, where those energies span 0.18 meV per spin. The spins are U 2.0 μB, by the orders' net moments. Spin–orbit coupling is left out, and the functional describes the f moments of U badly, so what follows may be far from the truth.", "The chief couplings in meV, each with the first atom's number of such neighbours: U–U −0.02 (12 at 7.81 Å).", "All of one atom's couplings add up to: U −0.26 meV.", "Cooled in UppASD, the model ends in a spiral or canted state, 0.17 meV per spin below this order. In that state the U–U pairs at 7.81 Å that are parallel in this order have a mean cosine of −0.33.", "In a classical Monte Carlo (UppASD) the cooled state orders at 0.12 K, against 0.33 K in mean field. That state isn't the collinear order that was calculated. In one direction its order has next to no stiffness, since its layers or chains are hardly coupled or since couplings cancel, and a lone layer or chain of such spins never quite orders. So the Monte Carlo's figure is only an estimate: the temperature at which the order spreads across the finite sample that was simulated, or across one of its layers. Whether and where the real crystal orders would depend on its anisotropy and on quantum fluctuations, which are left out. The Curie–Weiss temperature is −1.0 K for these classical spins.", "The remaining notes are on the crystal's structure and ground state.", "The crystal's relaxation began in space group I4/mmm with 9 atoms in the primitive cell, and ended within 0.03 Å of the higher symmetry of space group Fm-3m.", "The crystal lies 11 meV per atom above another structure of this formula, one from Alexandria in space group P2_1/c.", "The magnetic order is undecided, since the lowest states are too close to rank with confidence. The spins lie 7.8 Å or more apart and hardly couple, so they would be paramagnetic at all but the lowest temperatures.", "The gap depends on the order: in r²SCAN+U and on the same k-points, another state, with opposed spins and no net moment, has a gap that is 0.11 eV wider.", "An order of the f orbitals strains the crystal by up to 0.5% and shifts atoms by up to 0.03 Å, which is averaged out in the structure that is given."]}, "run_times": {"this_property": ["r²SCAN+U single point, 4 runs (18 atoms, spin-polarised): from 45 s to 67 s (both of those: 15 k-points) on 4 vCPUs (AMD EPYC), summing to 3.9 min.", "r²SCAN+U single point, 4 runs (36 atoms, spin-polarised): from 36 s (9 k-points) to 64 s (12 k-points) on 16 vCPUs (AMD EPYC), summing to 3.3 min.", "UppASD, classical Heisenberg Monte Carlo temperature scan with the model's ground state (1 spin and 6 couplings per cell, supercells of some thousands of spins): 30 s on 16 vCPUs (AMD EPYC).", "Together these used 76 vCPU-minutes."]}}